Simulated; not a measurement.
{"formula": "Ba5CaMg3", "space_group": "P6_3/mcm", "property": "electric field gradients and quadrupole couplings", "method": {"name": "r²SCAN", "program": "dft", "known_error": "In our tests on 74 crystals, none a known magnet or with a U, 83 quadrupole couplings lay typically 10% from the measured ones, but small ones can be far off, and in four salts with nearly degenerate d orbitals Fe's Mössbauer splittings were mostly 1.6 to 3 times too large."}, "notes": ["The gradients are for atoms at rest. Vzz is the tensor's principal value of largest size. A coupling is the size of eQVzz/h, for the isotope's tabulated quadrupole moment Q (Stone, IAEA, INDC(NDS)-0833, 2021). A site's number counts its element's sites in the structure's order."], "caution": "Some of these results are doubtful; see the notes after them.", "values": {"sites": {"Ba1": {"Vzz_1e21_V_per_m2": 3.02, "asymmetry": 0.0, "isotope": "137Ba", "quadrupole_coupling_size_MHz": 17.3, "highest_NQR_line_MHz": 8.63}, "Ba2": {"Vzz_1e21_V_per_m2": 3.69, "asymmetry": 0.83, "isotope": "137Ba", "quadrupole_coupling_size_MHz": 21.1, "highest_NQR_line_MHz": 11.7}, "Ca": {"Vzz_1e21_V_per_m2": -1.2, "asymmetry": 0.27, "isotope": "43Ca", "quadrupole_coupling_size_MHz": 1.19, "highest_NQR_line_MHz": 0.252}, "Mg": {"Vzz_1e21_V_per_m2": -0.42, "asymmetry": 0.25, "isotope": "25Mg", "quadrupole_coupling_size_MHz": 2.02, "highest_NQR_line_MHz": 0.6}}}, "structure": {"cell": {"a": 10.991, "c": 8.021}, "sites": [["Ba", "4d", "1/3", "2/3", 0], ["Ba", "6g", 0.3245, 0, 0.25], ["Ca", "2b", 0, 0, 0], ["Mg", "6g", 0.6664, 0, 0.25]], "relaxed_in": "r²SCAN", "starting_structure": "a calculated one from the Alexandria database"}, "ground_state": {"method": "r²SCAN", "program": "dft", "energy_above_hull_meV_per_atom": 59, "magnetic_order": "ferromagnetic"}, "notes_on_the_results": {"notes": ["At Ba1, Ba2 and Ca, a coarser mesh of k-points may change the gradient by up to a quarter, or by 0.04 × 10²¹ V/m² where it is small.", "The gradients are those of the magnetic state, whose order, uneven filling of the orbitals or slight distortion can give a site a gradient or an asymmetry that the structure's symmetry forbids. Where it makes a site's atoms differ, the largest is given. Vzz runs from −0.42 to +0.27 at Mg. An NQR line leaves out the hyperfine field of that order, which would split it.", "Where the asymmetry is near 1, Vzz's sign and axis say little.", "The remaining notes are on the crystal's structure and ground state.", "DFT often gives a metal weak moments that the real one lacks, so this one's may not be real.", "A distortion to a lower symmetry strains the crystal by up to 1.3% and shifts atoms by up to 0.10 Å, which is averaged out in the structure that is given."]}, "run_times": {"this_property": ["r²SCAN single point with electric field gradients, 3 runs (36 atoms, spin-polarised): from 12 min (36 k-points) to 41 min (60 k-points) on 32 vCPUs, summing to 75 min.", "r²SCAN single point with electric field gradients, with its SCF unconverged (36 atoms, 36 k-points, spin-polarised): 12 min on 16 vCPUs (AMD EPYC).", "Together these used 43 vCPU-hours."]}}